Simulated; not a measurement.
{"formula": "Li4Fe3TeO12", "space_group": "P2", "property": "refractive index and optical absorption", "method": {"name": "r²SCAN+U by independent particles, moved to HSE06's gap, without excitons, local fields, phonons or spin–orbit coupling", "program": "dft", "known_error": "We have no test on magnets, and in our tests on 54 other crystals with direct gaps over 1.2 eV, it missed the refractive index measured below the gap by 3% on average."}, "notes": ["The onsets share the error of HSE06's gap. In our tests on 44 magnetic insulators of 3d metals, HSE06 missed the measured gap, mostly an edge of absorption, by 0.7 eV on average, and was usually too wide.", "The remaining notes are on the crystal's structure and ground state.", "In our tests on oxides, the gap in r²SCAN with a U missed measured ones by 0.5 eV on average, and was about as often too wide as too narrow.", "r²SCAN+U can choose the wrong magnetic order, or give one to a crystal that really has none."], "caution": "Some of these results are doubtful; see the notes after them.", "values": {"refractive_index_at_long_wavelengths": 2.72, "electronic_permittivity": 7.38, "refractive_index_at_589_nm": 3.2, "refractive_index_at_589_nm_by_polarisation": {"at 10° from a": 2.84, "along b": 3.34, "at 13° from c": 3.39}, "birefringence_at_long_wavelengths": 0.369, "birefringence_at_589_nm": 0.552, "abbe_number": null, "onset_of_direct_absorption_at_1_per_μm_eV": 1.64, "onset_above_band_gap_eV": 0.03, "onset_of_direct_absorption_at_10_per_μm_eV": 1.75, "direct_absorption_at_589_nm_per_μm": 4.8, "efficiency_of_an_ideal_solar_cell_0.5_μm_thick_by_direct_absorption_percent": 29.2}, "structure": {"cell": {"a": 4.814, "b": 8.173, "c": 4.894, "beta": 92.53}, "sites": [["Li", "1a", 0, 0, 0], ["Li", "1b", 0, 0.4132, 0.5], ["Li", "1c", 0.5, 0.8712, 0], ["Li", "1d", 0.5, 0.5217, 0.5], ["Fe", "1a", 0, 0.6089, 0], ["Fe", "1b", 0, 0.7912, 0.5], ["Fe", "1c", 0.5, 0.3126, 0], ["Te", "1d", 0.5, 0.1064, 0.5], ["O", "2e", 0.1915, 0.7826, 0.1899], ["O", "2e", 0.1999, 0.6298, 0.6867], ["O", "2e", 0.243, 0.4668, 0.1533], ["O", "2e", 0.2545, 0.9504, 0.6601], ["O", "2e", 0.2861, 0.1264, 0.1731], ["O", "2e", 0.3003, 0.2893, 0.6746]], "relaxed_in": "r²SCAN+U (U = 2.5 eV on Fe)", "starting_structure": "a calculated one from the Alexandria database"}, "ground_state": {"method": "r²SCAN+U", "program": "dft", "energy_above_hull_meV_per_atom": 132, "magnetic_order": "antiferromagnetic", "kind_of_order_is_decided_in_this_method": false}, "notes_on_the_results": {"notes": ["Every transition is moved up by 0.94 eV, which makes the least direct gap 1.64 eV, as in HSE06. The band gap in HSE06 is 1.62 eV, and without phonons nothing is absorbed between the two.", "The transition across r²SCAN+U's least direct gap is weak: its Kane energy 2|p|²/m is 0.06 eV, as a mean over polarisations. No transition at that point up to 3.0 eV higher has a mean Kane energy of 1 eV.", "Some polarisation reaches 1 per μm at 1.64 eV, and at 1.95 eV all of them do, a spread of 0.31 eV. The first polarisation lies at 32° from a and the last at 41° from c, 79° apart.", "Up to 9 eV, the mean ε₂, smoothed by 0.1 eV, has peaks of 2.9 at 1.8 eV and 9.1 at 3.1 eV.", "Light of 589 nm lies above the direct gap, so the index there is the real part of a complex one, which we haven't tested and which can change fast with the wavelength. The mean index rises by 0.6386 from 656 to 486 nm, for an Abbe number of 3.4, which doesn't count, since the crystal absorbs at or near those wavelengths.", "Sunlight (AM1.5G) offers 24.9 mA/cm² above the band gap of 1.62 eV, of which a film 500 nm thick on a mirror, with no reflection at its front, absorbs 24.1. With only the radiative loss of a perfect absorber with that gap, a film's efficiency would be 29.2%. That is as uncertain as the absorption near the edge.", "The shift exceeds the gap that it corrects, so the strength of the absorption near the edge is uncertain. Where that absorption is strong, the index is uncertain too, even at long wavelengths. In a magnet one shift for all transitions is crude, and those within an ion's own shell, which colour many such crystals, are missing. If p, d or f levels of Te form a band edge, spin–orbit coupling mixes them, which can brighten a weak or forbidden transition, though not one that parity forbids, and can shrink the spread between polarisations.", "The remaining notes are on the crystal's structure and ground state.", "The magnetic order is undecided, since the lowest states are too close to rank with confidence.", "The gap depends on the order: in r²SCAN+U and on the same k-points, another state, with a net moment of 4.0 μB per formula unit, has a gap that is 0.12 eV narrower."]}, "run_times": {"this_property": ["HSE06 single point with band energies (40 atoms, 18 k-points, bands at 10 k-points, spin-polarised): 5.1 min on 16 vCPUs (Intel Xeon).", "r²SCAN+U single point with independent-particle optics (40 atoms, 112 k-points, 56-point k-mesh for the optics, 273 bands, k·p interpolation between the k-points, spin-polarised): 5.8 min on 16 vCPUs (Intel Xeon).", "r²SCAN+U single point with independent-particle optics (40 atoms, 112 k-points, 1 k-point for the optics, 78 empty bands, spin-polarised): 3.0 min on 16 vCPUs (AMD EPYC).", "Together these used 3.7 vCPU-hours."]}}